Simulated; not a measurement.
{"formula": "Nb2Co2GaBi", "space_group": "I-42d", "property": "Seebeck coefficient against doping and temperature", "of": {"carriers": "electrons"}, "method": {"name": "Boltzmann equation at a constant relaxation time, on HSE06's bands with spin–orbit coupling", "program": "The DFT code and BoltzTraP2 26.3.1", "known_error": "In our only tests with gaps over 1 eV in r²SCAN, on three oxides and TiCoSb, whose gaps reach 2.2 eV, it fell short of all 14 measured coefficients, typically by a third. Our tests had bands that were fitted to HSE06's levels at fewer k-points."}, "notes": ["In an intermetallic compound of a transition metal, HSE06 can make the gap far too wide.", "Each mass is that of one parabolic band with as many electrons and the same conductivity or Seebeck coefficient. Those are of the electrons alone, and count the undoped crystal's own among them.", "The values without an axis are for grains of all orientations side by side.", "While one sign of carrier conducts, the coefficient depends on how the relaxation time changes with energy, and not on its length. The second set of values has scattering in proportion to the density of states, which in doped crystals missed measurements by more, nearly always falling short, and sometimes had the wrong sign.", "Doping only moves the Fermi level in the static crystal's bands, which is crude at 10²¹ per cm³. Phonon drag and polarons are left out, and whether the crystal can be so doped or so heated isn't calculated.", "The remaining notes are on the crystal's structure and ground state.", "r²SCAN puts the magnetic metals Cr, Fe and Co too low in energy beside many of their compounds, so one that has been made can seem unstable, most of all where that element is among its competing phases.", "In an intermetallic compound, boride, carbide or silicide of a transition metal, the gap in r²SCAN can be too wide as well as too narrow."], "caution": "Some of these results are doubtful; see the notes after them.", "structure": {"cell": {"a": 5.888, "c": 11.726}, "sites": [["Nb", "8c", 0, 0, 0.2403], ["Co", "8d", 0.2376, 0.25, 0.125], ["Ga", "4a", 0, 0, 0], ["Bi", "4b", 0, 0, 0.5]], "relaxed_in": "r²SCAN", "starting_structure": "a calculated one from the Open Quantum Materials Database"}, "values": {"net_doping_per_cm3": [1e+18, 1e+19, 1e+20, 1e+21], "seebeck_coefficient_microvolt_per_K": {"300 K": [-583, -387, -204, -61], "600 K": [-683, -485, -290, -119], "900 K": [-719, -542, -346, -166]}, "seebeck_coefficient_with_scattering_by_density_of_states_microvolt_per_K": {"300 K": [-488, -294, -135, -32], "600 K": [-609, -412, -224, -70], "900 K": [-647, -472, -278, -105]}, "seebeck_coefficient_by_axis_microvolt_per_K": {"a": {"300 K": [-582, -386, -204, -69], "600 K": [-689, -491, -297, -130], "900 K": [-729, -553, -357, -177]}, "c": {"300 K": [-587, -390, -206, -44], "600 K": [-669, -471, -274, -89], "900 K": [-696, -515, -318, -133]}}, "conductivity_over_relaxation_time_1e18_per_ohm_m_s": {"300 K": [0.025, 0.25, 2.5, 22], "600 K": [0.023, 0.23, 2.3, 21], "900 K": [0.022, 0.21, 2.1, 20]}, "conductivity_over_relaxation_time_by_axis_1e18_per_ohm_m_s": {"a": {"300 K": [0.025, 0.25, 2.5, 23], "600 K": [0.024, 0.24, 2.4, 23], "900 K": [0.024, 0.23, 2.3, 22]}, "c": {"300 K": [0.024, 0.24, 2.4, 21], "600 K": [0.022, 0.22, 2.1, 17], "900 K": [0.019, 0.18, 1.8, 15]}}, "undoped_seebeck_coefficient_microvolt_per_K": {"600 K": -95, "900 K": -234}, "undoped_seebeck_coefficient_with_scattering_by_density_of_states_microvolt_per_K": {"600 K": 240, "900 K": -157}, "undoped_seebeck_coefficient_by_axis_microvolt_per_K": {"a": {"600 K": -18, "900 K": -215}, "c": {"600 K": -308, "900 K": -287}}, "undoped_conductivity_over_relaxation_time_1e18_per_ohm_m_s": {"600 K": 3.7e-05, "900 K": 0.0047}, "undoped_conductivity_over_relaxation_time_by_axis_1e18_per_ohm_m_s": {"a": {"600 K": 4.1e-05, "900 K": 0.0052}, "c": {"600 K": 2.9e-05, "900 K": 0.0037}}, "undoped_carriers_of_each_sign_per_cm3": {"600 K": 850000000000000.0, "900 K": 1.4e+17}, "fermi_level_above_the_conduction_band_bottom_eV": {"300 K": [-0.1, -0.04, 0.03, 0.17], "600 K": [-0.27, -0.15, -0.02, 0.15], "900 K": [-0.46, -0.28, -0.1, 0.12]}, "conductivity_mass_in_electron_masses": {"300 K": [1.1, 1.1, 1.1, 1.3], "600 K": [1.2, 1.2, 1.2, 1.3], "900 K": [1.3, 1.3, 1.3, 1.4]}, "seebeck_mass_in_electron_masses": {"300 K": [2.0, 2.0, 2.2, 2.1], "600 K": [2.2, 2.2, 2.2, 2.2], "900 K": [2.3, 2.3, 2.3, 2.4]}, "highest_power_factor_over_relaxation_time_1e10_W_per_m_K2_s": {"300 K": 12, "600 K": 30, "900 K": 54}, "doping_at_that_power_factor_per_cm3": {"300 K": 3e+20, "600 K": 7e+20, "900 K": 1e+21}, "seebeck_coefficient_at_that_power_factor_microvolt_per_K": {"300 K": -130, "600 K": -143, "900 K": -166}, "gap_of_these_bands_eV": 1.25}, "ground_state": {"method": "r²SCAN", "program": "dft", "energy_above_hull_meV_per_atom": 74, "magnetic_order": "none"}, "notes_on_the_results": {"notes": ["HSE06's levels were calculated at every k-point. A rough fit to them, from r²SCAN's bands, served only to choose the first of those k-points.", "The bands have a gap of 1.25 eV, against a gap of 1.05 eV in r²SCAN with spin–orbit coupling.", "Within 0.3 eV of their bottom, the conduction bands have minima at Γ (one valley), at the zone-boundary point k = (0, 0, 1) (one valley, shared by 2 bands, 0.03 eV higher) and at the zone-boundary point k = (0, 0, 1) (one valley, shared by 2 bands, 0.24 eV higher). Here k is in the reciprocal axes of the conventional cell. Valleys with a barrier of under 15 meV between them count as one. Where two bands cross, the interpolation can make the crossing look like a valley.", "The sums count the calculated bands' states within 1.2 eV of the band edges, with BoltzTraP2's limit on the Fermi function's argument (fd._FD_XMAX) set to 60. For the second set, our script finds the mean squared velocity at each energy in bins of 0.005 meV, on up to eight randomly shifted k-meshes.", "BoltzTraP2 interpolated the bands from 99 k-points that symmetry leaves distinct, and misses further points near the edges by about 2 meV. As a check, the sums were repeated with those further points in the interpolation, with other random shifts. That changes the given tables of Seebeck coefficients and conductivities by 2% or less, with a coefficient's size taken as at least 86 μV/K and at most 500.", "The undoped crystal's own electrons and holes change the coefficient by 10 μV/K or more up to 10¹⁸ per cm³ at 900 K, and the second set's often at heavier doping and lower temperature too. Those values hang on the gap, and on giving electrons and holes the same relaxation time.", "The undoped values hang on the gap, and the coefficient above all on the assumption that electrons and holes have the same relaxation time. At 600 K the two sets disagree even in its sign, so the bands alone don't settle it. At 600 K they hold only for a perfect crystal, since a real one's defects can outnumber so few carriers. At 300 K so few carriers cross the gap that they aren't given.", "The highest power factor is sought among the dopings of 10¹⁷ to 10²¹ per cm³ that give the coefficient the carriers' own sign, and leave the Fermi level within 0.5 eV of the gap. At 900 K it is still rising at one of those limits."]}, "run_times": {"this_property": ["r²SCAN+SOC single point with band energies, 6 runs (12 atoms, 75 k-points): from 20 s (bands at 5 k-points) to 52 s (bands at 52 k-points) on 16 vCPUs (Intel Xeon), summing to 3.4 min.", "Gaussian-process model of a hybrid's correction to the bands, 4 runs: 1 to 2 s each on 4 vCPUs (AMD EPYC), summing to 6 s.", "HSE06+SOC single point with band energies, 3 runs (12 atoms, 16 k-points, light settings): from 1.8 min (bands at 12 k-points) to 7.5 min (bands at 18 k-points) on 16 vCPUs, summing to 16 min.", "HSE06+SOC single point with band energies, 4 runs (12 atoms, 16 k-points, light settings): from 4.0 min (bands at 7 k-points) to 36 min (bands at 62 k-points) on 16 vCPUs (Intel Xeon), summing to 77 min.", "BoltzTraP2, band interpolation and Boltzmann transport, 2 runs (12 atoms, 32 bands): 66 s (99 irreducible k-points) and 66 s (135 irreducible k-points) on 4 vCPUs (Intel Xeon).", "BoltzTraP2, band interpolation and search for valleys (12 atoms, 32 bands, 99 irreducible k-points): 4 s on 4 vCPUs (Intel Xeon).", "Together these used 26 vCPU-hours."]}}